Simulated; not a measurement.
{"formula": "Cu2ZnGeTeS3", "space_group": "Cm", "property": "Pockels effect", "method": {"name": "r²SCAN perturbation theory for χ⁽²⁾, the Raman tensors, the Born charges and the vibrations at Γ, in a clamped cell at 0 K and at low optical frequency", "program": "The DFT code, with our own scripts for combining those by Veithen, Gonze and Ghosez's formula", "known_error": "The error of these figures isn't known, since our tests against measurement counted no such run."}, "notes": ["Copper's filled 3d levels lie too high in r²SCAN, which often makes the gap far too narrow, so the electrons' response may be several times too large.", "The values leave out spin–orbit coupling.", "The remaining notes are on the crystal's structure and ground state.", "r²SCAN puts Cu's and Ag's filled d levels too high, so such a compound's gap is typically 0.6 to 1.1 eV too narrow, and can close."], "caution": "Some of these results are doubtful; see the notes after them.", "structure": {"cell": {"a": 7.785, "b": 7.657, "c": 6.694, "beta": 124.89}, "sites": [["Cu", "4b", 0, 0.2198, 0], ["Zn", "2a", 0.4911, 0, 0.457], ["Ge", "2a", 0.9678, 0, 0.4671], ["Te", "2a", 0.3682, 0, 0.7469], ["S", "2a", 0.8589, 0, 0.7168], ["S", "4b", 0.3564, 0.2598, 0.2177]], "relaxed_in": "r²SCAN", "starting_structure": "a calculated one from the Open Quantum Materials Database"}, "values": {"largest_r_pm_per_V": null, "largest_n3r_pm_per_V": null, "largest_n3r_over_the_permittivity_along_the_field_pm_per_V": null}, "ground_state": {"method": "r²SCAN", "program": "dft", "energy_above_hull_meV_per_atom": 52, "magnetic_order": "none"}, "notes_on_the_results": {"notes": ["This run failed a check, so its figures are only in these notes, as calculated, and aren't given as values. In r²SCAN the least direct gap is only 0.44 eV, under our limit of 0.7 eV, below which a response of third order depends strongly on the gap, and may not be converged.", "The electrons' response keeps r²SCAN's own gap, which is about 0.4 eV on its k-mesh, though a mesh can miss the band edges. The cell is clamped, as above its acoustic resonances, so the part that a piezoelectric strain adds is left out.", "r in pm/V, with its electrons' and its ions' parts in brackets, and x along a, y along b and z normal to both: r₅₁ = −6.58 (−5.99, −0.60), r₁₃ = −6.23 (−6.73, +0.50), r₂₃ = +3.75 (+2.88, +0.87), r₄₂ = +2.73 (+2.53, +0.20), r₂₁ = −2.00 (−1.60, −0.40), r₆₂ = −1.90 (−1.55, −0.36), and the other independent entries are smaller.", "The largest coefficient for any polarisation of the light and direction of the field is 9.65 pm/V, for light polarised at θ = 51° from z and φ = 0° from x, and a field at θ = 52° from z and φ = 0° from x. The clamped permittivity along that field is 11.8.", "Of that coefficient, taken as positive, the electrons give +8.37 pm/V and the ions +1.28. The ions' largest parts come from the vibrations at 319 cm⁻¹ (+1.24 pm/V, with its kinetic energy 82% on S and 17% on Ge), 254 cm⁻¹ (+1.00 pm/V, with 76% on S and 20% on Cu) and 299 cm⁻¹ (−0.40 pm/V, with 80% on S and 13% on Zn).", "The electrons' refractive index n at low frequency is 3.046 for light polarised along b; 3.052 at θ = 82° from z and φ = 0° from x; 3.239 at θ = 8° from z and φ = 180° from x (x lies along a, and z is normal to a and b). A field E changes the refractive index n by −n³rE/2.", "The product n³r reaches 289 pm/V, for about the same light and field as r.", "The ratio of n³r to the clamped permittivity along the field reaches 24.4 pm/V, for about the same light and field as r."]}, "run_times": {"this_property": ["r²SCAN DFPT Raman tensors and χ⁽²⁾ with their ground state (8 atoms, 100 k-points, 384-point k-mesh for the density and further k-points of its own for the field's response): 25 min on 16 vCPUs (AMD EPYC).", "r²SCAN DFPT Γ-point phonons, permittivity and Born charges with their ground state (8 atoms, 245 k-points, further k-points of its own for the field's response): 3.0 min on 16 vCPUs (AMD EPYC).", "Together these used 7.6 vCPU-hours."]}}